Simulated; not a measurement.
{"step": "N(CH3)2* → CH3NCH2* + H*", "covered_by": "Si*, 12 in the cell, or 8.8 a nm²", "face": "C54-TiSi₂(111)", "about": "Part of a network of reactions for the thermal atomic layer deposition of TiSi2 on itself. The slab was cut from the crystal at rev-vdW-DF2's lattice (a = 4.805, b = 8.267, c = 8.541 Å), and is 6.9 Å thick, with its lowest 42% of atoms held and Si outermost. In rev-vdW-DF2 it had the lowest surface energy of 26 endings of 9 low-index faces that aren't polar, each in its smallest cell, at chemical potentials midway between those of the film's equilibria with its two neighbouring solids. In rev-vdW-DF2's tests of this slab with Cl, CO and an adatom, a finer k-mesh than the energies' moved an energy of adsorption by up to 0.01 eV (1.1%), a wider cell (where the site was the same) by 0.006 eV (0.5%), and more held layers by 0.04 eV (3.5%), where the percentages are of those energies' mean size. The film is taken to be this form of the crystal, though it may grow in another, or be amorphous.", "method": "Plane-wave PAW DFT in our DFT code. rev-vdW-DF2 made the structures and vibrations, from starts that learned potentials proposed, and r²SCAN+rVV10, optB88-vdW and RPBE are single points on those structures. optB88-vdW is close kin to rev-vdW-DF2, so their agreement shows little. RPBE has no dispersion, so it binds large fragments too weakly, to the slab and to each other. A star marks what is adsorbed. Energies are electronic, with no zero-point energy unless they say so. PET-MAD ran with D3 dispersion. The slab is Ti24Si48, with its lowest 30 atoms held, in a cell of 1.36 nm² by 25 Å, with a dipole correction. Its k-mesh is 2×2 shifted for structures and 3×3 for energies, which are extrapolated from a Gaussian smearing of 0.2 eV. Each energy had a search for lower electronic states. rev-vdW-DF2's also tested for a magnet, and the other methods have spin only where it found one. In a bond or a structure the slab's atoms are marked (s) and the layer's (l), and z is from the slab's highest atom under the layer alone. Atoms count as bonded within 1.22 times the sum of their covalent radii plus 0.1 Å, and hollows of different stacking aren't told apart. Wavenumbers are with the slab held still, so by the reduced mass the stretch of a bond to one of its atoms is too low, by up to about half where that atom is much the lighter. The layer is held still too, so the stretch of a heavy atom's bond to one of its light atoms can be several times too low. The layer serves as the surface. Its atoms stay near their places in the lowest arrangement found in which all touch the slab, and none of the slab's moves by over about 1.8 Å. Each energy is taken against that layer alone. Whatever the equation names is added to the whole layer. Whether such a layer would form, or last at a process's temperature, isn't tested here. Each reactant and product is at its lowest found, in a cell of its own with the whole layer.", "the_layer_alone_in_rev-vdW-DF2": {"copies_by_their_bonds": {"Si to 4 Si and 2 Ti": 6, "Si to 2 Si and 1 Ti": 6}, "contacts_of_bonding_length_between_copies": {"Si–Si": 12}, "it_rebuilds_the_face": "It moves atoms of the slab by up to about 1.2 Å."}, "search": "The learned potential PET-MAD began 18 scans and 40 guesses with the bonds half made, and refined the lowest. DFT tried 3 of its lowest paths, and a lower one may exist. Moves between sites are taken to be faster than the step.", "known_errors": ["Against 15 barriers of small molecules on Ru, Rh, Ir and NiAl, derived from measurements (three are those of functionals that match molecular beams, one of them RPBE), the mean absolute error was 0.41 eV (46% of the mean size) in rev-vdW-DF2, 0.50 (55%) in r²SCAN+rVV10, 0.35 (39%) in optB88-vdW and 0.16 (18%) in RPBE. On average rev-vdW-DF2 put the 7 from the gas 0.56 eV (77%) too low, the 5 splittings on the surface 0.29 eV (31%) too low and the 3 recombinations 0.28 eV (22%) too high. In rev-vdW-DF2, 29 differences between them of over 0.2 eV (0.87 on average) were 58% off, and 86% had the right sign. So rev-vdW-DF2 missed our pass mark (0.2 eV and 25%, with differences under 50% off and 85% right in sign). RPBE met it. Trends between faces are barely tested. No measured case had a halogen, a precursor or a large ligand, or was on Mo or a silicide.", "That check is of clean faces. Among spectators only two values were checked, water's binding among O on Ru and CO's barrier to burning among O on Rh (with 0.44 of a layer, against the measured 0.5), and the mean absolute error was 0.18 eV (20% of the mean size) in rev-vdW-DF2, 0.33 (37%) in r²SCAN+rVV10, 0.18 (21%) in optB88-vdW and 0.27 (30%) in RPBE. These are too few for a pass.", "A lower arrangement may exist. A fragment that is no step's reactant has seldom had such a start.", "Of 161 random states and tops on covered faces, a search twice as long from another seed found one lower by over 0.1 eV for 29 (18%), by 1.12 eV at most, and only a higher one for 25. It found one for 1 of the 2 that had none.", "In 14 random cases with no spin in the narrower cells, VASP's r²SCAN+rVV10 gave the saddles' heights over their two ends within 0.008 eV of this program's on average (1.0% of their mean size), and 0.04 eV at worst."], "outcome": "The top is a saddle that was converged on DFT's forces, with a negative curvature along its mode. DFT relaxations from its two sides gave the structures before and after it. Those could stop at 0.05 eV/Å, so either may be a shelf and no true minimum.", "top_above_the_reactants_eV": {"covered": {"rev-vdW-DF2": 1.4, "r²SCAN+rVV10": 1.47, "optB88-vdW": 1.42, "RPBE": 1.58, "range": "0.18 eV, 12% of their mean size (0.07 eV without RPBE)"}, "clean": {"rev-vdW-DF2": 1.2, "r²SCAN+rVV10": 1.29, "optB88-vdW": 1.29, "RPBE": 1.38}}, "top_above_the_products_eV": {"covered": {"rev-vdW-DF2": 1.04, "r²SCAN+rVV10": 1.23, "optB88-vdW": 0.99, "RPBE": 0.84, "range": "0.39 eV, 38% of their mean size (0.24 eV without RPBE)"}, "clean": {"rev-vdW-DF2": 1.08, "r²SCAN+rVV10": 1.17, "optB88-vdW": 1.14, "RPBE": 1.07}}, "reaction_energy_eV": {"covered": {"rev-vdW-DF2": 0.35, "r²SCAN+rVV10": 0.25, "optB88-vdW": 0.43, "RPBE": 0.73, "range": "0.48 eV, 109% of their mean size (0.18 eV without RPBE)", "signs": "agree"}, "clean": {"rev-vdW-DF2": 0.12, "r²SCAN+rVV10": 0.12, "optB88-vdW": 0.15, "RPBE": 0.31}}, "rise_of_the_top_from_the_clean_face_eV": {"rev-vdW-DF2": 0.33, "r²SCAN+rVV10": 0.27, "optB88-vdW": 0.23, "RPBE": 0.15, "range": "0.18 eV, 73% of their mean size (0.10 eV without RPBE)", "signs": "agree"}, "rates": {"about": "By transition-state theory, at kT/h over the highest in free energy of the top and the two sides, with no tunnelling, diffusion or count of equivalent paths. Where two fragments meet, a constant is per site, and is to be multiplied by both coverages. The adsorbate's atoms vibrate harmonically on a rigid slab, with imaginary modes and those under 50 cm⁻¹ raised to that, which understates the entropy of what is loosely bound. They leave out the layer's own vibrations and the entropy of its arrangements.", "°C": [200, 300, 400], "forward": {"rev-vdW-DF2_zero_point_change_to_the_top_eV": -0.13, "rev-vdW-DF2_prefactor_over_the_top_at_300_°C_per_s": "1.1e+12", "log10_rate_constant_per_s": {"rev-vdW-DF2": [-1.5, 0.9, 2.6], "r²SCAN+rVV10": [-2.3, 0.2, 2.0], "optB88-vdW": [-1.7, 0.7, 2.4], "RPBE": [-3.4, -0.7, 1.3], "range": [1.9, 1.6, 1.3], "range_without_RPBE": [0.8, 0.7, 0.6]}}, "backward": {"rev-vdW-DF2_zero_point_change_to_the_top_eV": -0.04, "rev-vdW-DF2_prefactor_over_the_top_at_300_°C_per_s": "7.3e+13", "log10_rate_constant_per_s": {"rev-vdW-DF2": [3.1, 5.1, 6.4], "r²SCAN+rVV10": [1.2, 3.5, 5.1], "optB88-vdW": [3.7, 5.5, 6.8], "RPBE": [5.3, 6.9, 8.0], "range": [4.1, 3.4, 2.9], "range_without_RPBE": [2.5, 2.0, 1.7]}}}, "in_rev-vdW-DF2": {"apart": {"N(CH3)2*": "N to 1 Si", "CH3NCH2*": "C to 1 Si; N to 2 Si", "H*": "H to 1 Si"}, "along_the_path": {"before": {"eV_against_the_top_on_the_structures_mesh": -1.37, "parting_C1–H2_Å": 1.11, "bonded": "N to 1 Si"}, "top": {"eV_against_the_top_on_the_structures_mesh": 0.0, "parting_C1–H2_Å": 2.0, "bonded": "H to 1 Si; N to 1 Si"}, "after": {"eV_against_the_top_on_the_structures_mesh": -0.05, "parting_C1–H2_Å": 3.0, "bonded": "H to 1 Si; N to 1 Si"}}, "at_the_top": {"bonds_to_the_slab_Å": {"H2–Si(l)": [1.55], "N5–Si(l)": [1.82]}, "own_bonds_Å": {"C1–H3": 1.09, "C1–H4": 1.09, "C1–N5": 1.32, "N5–C6": 1.47, "C6–H7": 1.1, "C6–H8": 1.1, "C6–H9": 1.1}, "bader_charge_e": -0.84, "bader_charges_e": {"C1": 0.54, "H2": -0.55, "H3": 0.08, "H4": 0.09, "N5": -1.43, "C6": 0.3, "H7": 0.04, "H8": 0.05, "H9": 0.03}, "work_function_eV": {"the_layer_alone": 5.03, "with_it": 4.17}, "wavenumbers_cm-1": "126i 68 81 123 235 248 329 510 537 683 703 858 922 1071 1089 1225 1342 1396 1429 1433 1499 1651 2931 3007 3024 3043 3135", "structure_Å": "C1 0.00 0.00 3.00; H2 -0.96 -1.13 1.66; H3 -0.41 -0.41 3.92; H4 -0.50 0.83 2.51; N5 1.20 -0.36 2.58; C6 1.89 -1.46 3.28; H7 1.46 -2.43 2.98; H8 2.95 -1.45 3.00; H9 1.80 -1.32 4.36; Si(l) -0.81 -1.79 0.26; Si(l) 1.63 -0.04 0.85"}}, "run_times": ["a search for a fragment's layers with the learned potential PET-MAD (102 atoms): 2,171 s on 16 vCPUs (AMD EPYC).", "anneals by molecular dynamics, and relaxations with a learned potential, and not DFT (84 atoms): 143 s on one shared H100.", "relaxations with a learned potential, and not DFT (84 atoms): 1 s on one shared H100.", "rev-vdW-DF2 relaxation of a slab in our DFT code, 3 runs (84 atoms): 62 to 80 s each on 16 vCPUs (AMD EPYC).", "rev-vdW-DF2 single point on a slab in our DFT code, with a search for lower electronic states, 4 runs (84 to 93 atoms): 19 to 446 s each on 16 vCPUs (AMD EPYC, Intel Xeon).", "a search for a fragment's poses with the learned potential PET-MAD (93 atoms): 718 s on 16 vCPUs (AMD EPYC).", "a search for a step's saddles with the learned potential PET-MAD (93 atoms): 917 s on 16 vCPUs (AMD EPYC).", "rev-vdW-DF2 search for a saddle and its ends in our DFT code, with the learned potential PET-MAD choosing the steps (93 atoms): 1,133 s on 16 vCPUs (Intel Xeon).", "r²SCAN+rVV10 single point on a slab in our DFT code, with a search for lower electronic states, 2 runs (84 to 93 atoms): 108 to 125 s each on 16 vCPUs (AMD EPYC).", "optB88-vdW single point on a slab in our DFT code, with a search for lower electronic states, 2 runs (84 to 93 atoms): 54 to 71 s each on 16 vCPUs (AMD EPYC, Intel Xeon).", "RPBE single point on a slab in our DFT code, with a search for lower electronic states, 2 runs (84 to 93 atoms): 39 to 77 s each on 16 vCPUs (AMD EPYC, Intel Xeon).", "rev-vdW-DF2 force constants of an adsorbate by finite differences in our DFT code, 2 runs (93 atoms): 296 to 444 s each on 16 vCPUs (AMD EPYC)."]}